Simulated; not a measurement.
{"formula": "Ni4PtSn", "space_group": "P6/mmm", "property": "optical response and colour of a metal", "method": {"name": "r²SCAN", "program": "dft", "known_error": "In our tests on 21 metals, its reflectance near 633 nm missed the measured one by 4 percentage points in the median, but by 19 to 28 in copper, TiN and AuAl₂, and in an earlier test by 38 in VN."}, "notes": ["The spectrum is that of independent particles, without local fields or spin–orbit coupling. The free electrons' damping isn't calculated, but taken as 0.1 eV. The transitions between bands are smeared by 0.1 eV, and their lifetimes, which would smooth peaks and dips, are left out.", "A reflectance is a flat surface's at normal incidence, and the colour is that of its mirror reflection in daylight. They and ε are means over polarisations. The film is free-standing and has that mean ε, and the sunlight is AM1.5G. The sphere is far smaller than the wavelength, and a value for a range is a mean over photon energy.", "These are the figures of the magnetic order that is given, and can change much with that order. The plasma energy and colour can be far off if the moments are false.", "The lowest plasmon is taken as the first energy at which ε₁ rises through zero with an ε₂ under 2, or under 5 if that zero is sharp. The strongest peak of energy loss can lie far higher. Over 8 eV ε₁ often grazes zero, so the plasmon can be many eV wide, and another zero could have counted. Its energy hasn't been tested against measurement.", "The remaining notes are on the crystal's structure and ground state.", "r²SCAN can give a metal moments that are too large, or that the real one lacks, and can choose the wrong order."], "values": {"unscreened_plasma_energy_of_free_electrons_eV": 4.85, "polarisation_of_plasmon_and_onset": "none, as they are those of the mean ε", "lowest_plasmon_eV": 14.26, "interband_onset_eV": null, "reflectance_percent": {"450 nm": 59, "550 nm": 59, "633 nm": 61, "650 nm": 61}, "permittivity_at_633_nm": {"ε1": -7.0, "ε2": 21}, "interband_ε2": {"0.5 eV": 72, "0.75 eV": 50, "1 eV": 36, "1.25 eV": 32, "1.5 eV": 25, "2 eV": 20, "3 eV": 8.9, "5 eV": 7.1}, "plasmonic_quality_−ε1/ε2_at_633_nm": 0.33, "colour_CIELAB": {"L*": 82, "a*": 1, "b*": 2, "C*": 2}, "sunlight_absorbed_by_an_opaque_piece_percent": 35, "daylight_through_a_10_nm_film_percent": 24, "width_of_hyperbolic_range_eV": 0.0, "absorption_of_a_small_sphere_in_water_um2_per_um3": {"400 to 700 nm": 19, "700 to 1350 nm": 4.8}, "mean_interband_ε2_from_800_to_2500_nm": 42}, "structure": {"cell": {"a": 4.119, "c": 5.266}, "sites": [["Ni", "4h", "1/3", "2/3", 0.2386], ["Pt", "1a", 0, 0, 0], ["Sn", "1b", 0, 0, 0.5]], "relaxed_in": "r²SCAN", "starting_structure": "a calculated one from the Alexandria database"}, "ground_state": {"method": "r²SCAN", "program": "dft", "energy_above_hull_meV_per_atom": 131, "magnetic_order": "ferromagnetic"}, "notes_on_the_results": {"notes": ["The free electrons' plasma energy is 4.85 eV (4.9 across c and 4.8 along c). The mean ε₁ first rises through zero at 3.72 eV, but with an ε₂ of 7.5 that is too damped to count as a plasmon. The lowest zero that is sharp, or has little loss, is the plasmon at 14.26 eV.", "The mean ε₂ of the transitions between bands is already over 1 at 0.3 eV, the lowest energy that is looked at, so no onset is given. A clear window, in which it stays under 1 just above the plasmon, is looked for only where the plasmon lies under 5 eV.", "At 633 nm, depending on the polarisation, it reflects 59% across c and 67% along c, a contrast of 8 points.", "The absorption of a small sphere of it in water has no strong, clear peak between 0.5 and 5 eV, but rises to 56 μm² per μm³ by 5 eV. The sphere's plasmon needs ε₁ near −3.5 and a small ε₂.", "From 3.58 eV to 6.93 eV, ε₁ is negative for one polarisation and positive for another, and that is the widest of several such stretches. But to count as hyperbolic it has to be larger in size than ε₂ in both, and no such range is 0.05 eV wide. Within that stretch it comes nearest at 5.56 eV, where ε is 1.8 + 7.2i across c and −1.6 + 6.8i along c."]}, "run_times": {"this_property": ["r²SCAN single point with independent-particle optics (6 atoms, 1,440 k-points, 106 bands, k·p interpolation between the k-points, spin-polarised): 4.3 min on 4 vCPUs (Intel Xeon)."]}}